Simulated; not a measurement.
{"formula": "Ga4Sb3As", "space_group": "P-43m", "property": "point defect", "of": {"defect": "Sb vacancy"}, "method": {"name": "DD-RSH-CAM supercell at one k-point, with the atoms held where r²SCAN+rVV10 left them after a search in PBEsol, and corrected for its size", "program": "Our DFT code for the hybrid's energies, with VASP 6.6.1 for the search and the defect's orbitals, our DFT code for the band gap and the permittivities, and pydefect 0.10.1 for the correction", "known_error": "Seven anion vacancies' levels were 0.2 eV from measured ones on average. Those checks against measurement, and any on this hybrid's levels in the notes, took its energies from VASP, and weren't repeated with our DFT code's, which are used here."}, "notes": ["Those differ slightly, which adds to the error of any difference between the runs, and can by itself fail a check.", "Charges from +3 to −3 were calculated, in a supercell of 48 atoms whose images lie 10.4 Å apart. There, at one mean-value k-point, away from Γ, VASP relaxed 20 defect structures with PBEsol, and then, with r²SCAN+rVV10, the best at each charge that the defect held. A relaxation stops, often at its first step in the second functional, once it is predicted to gain under 4 meV more in the first or 8 meV in the second, and that gain is counted. One that runs out of steps may have up to 50 meV left. The size correction (after Kumagai and Oba) uses a static permittivity of 14.5, from our DFT code's perturbation theory with r²SCAN. That functional gives this crystal a direct gap of only 0.37 eV, so the permittivity is a rough one, from a coarse k-mesh that avoids the points of high symmetry.", "The remaining notes are on the crystal's structure and ground state.", "With spin–orbit coupling a gap in r²SCAN+rVV10 is usually too narrow, so it needn't be nearer the real one than the gap without."], "caution": "The crystal's structure or ground state is in some doubt; see the notes after the results.", "structure": {"cell": {"a": 5.993}, "sites": [["Ga", "4e", 0.241, 0.241, 0.241], ["Sb", "3c", 0, 0.5, 0.5], ["As", "1a", 0, 0, 0]], "relaxed_in": "r²SCAN+rVV10", "starting_structure": "an ordered model of a disordered alloy, made by putting other elements into a structure from the Materials Project or the Crystallography Open Database and relaxing it with the learned potential PET-OMat"}, "values": {"host_band_gap_eV": 0.47, "stable_charges": [1, -1], "transition_levels": [{"charges": "+1/-1", "above_valence_band_eV": 0.15, "below_conduction_band_eV": 0.32}]}, "ground_state": {"method": "r²SCAN+rVV10", "program": "our DFT code", "energy_above_hull_meV_per_atom": 24, "magnetic_order": "none"}, "notes_on_the_results": {"notes": ["VASP then ran DD-RSH-CAM on four of the defect's structures and on the perfect cell, with the atoms held. Those are the states that were stable in r²SCAN or might become so, and the hybrid hasn't tested any other charge. The valence-band top is the perfect cell's highest level, moved by r²SCAN's step from its k-point to the true top, and the gap of 0.5 eV is DD-RSH-CAM's by our DFT code. Spin–orbit coupling is left out, and may narrow that gap by up to a few tenths of an eV. DD-RSH-CAM's share of exact exchange falls from 100% at short range to 7% at long range, which is the inverse of the crystal's electronic permittivity, and is half way between at 0.4 Å. Our DFT code then ran each of VASP's DD-RSH-CAM supercells again, with its own PAW files, starting from VASP's spins, and sought no other spin. The hybrid's energies and forces, the potentials for its size corrections and the perfect cell's levels are all our DFT code's. VASP's runs give only the shapes and heights of the defect's orbitals, which decide whether a state counts, and the atoms' shares of the spin.", "As the Fermi level rises through the gap, the defect's charge goes from +1 to −1. (+1/−1) lies 0.15 eV above the valence-band top and 0.32 eV below the conduction-band bottom. It takes more than one electron at once (negative U), and there the charge 0 lies 0.13 eV higher by a hydrogen-like estimate.", "Counting from the valence-band top, the study from r²SCAN+rVV10's energies, in HSE06's gap of 0.5 eV, has (+1/−1) at 0.15 eV. That puts (+1/−1) 0.32 eV below HSE06's conduction-band bottom.", "At a charge of +1, its 4 nearest Ga (at first 2.63 Å away) move by up to 0.4 Å outwards and 0.6 Å inwards. At a charge of −1, its 4 nearest Ga (at first 2.63 Å away) move about 0.5 Å inwards.", "The remaining notes are on the crystal's structure and ground state.", "In r²SCAN+rVV10, a gap as narrow as this crystal's is often half the real one, or less."]}, "run_times": {"this_property": ["Our DFT code, r²SCAN DFPT permittivity and Born charges with their ground state (8 atoms, 256 k-points, 256-point k-mesh for the density and further k-points of its own for the field's response): 31 s on 16 vCPUs (AMD EPYC).", "Our DFT code, RPA@r²SCAN dielectric matrix at one q-point with its ground state (8 atoms, 4 k-points, 898 empty bands, 150 eV screening cutoff): 12 s on 16 vCPUs (AMD EPYC).", "Our DFT code, DD-RSH-CAM single point (8 atoms, 5×5×5 k-mesh): 49 s on 16 vCPUs (AMD EPYC).", "Our DFT code, DD-RSH-CAM's screened stand-in single point with band energies, 2 runs (8 atoms, 5×5×5 k-mesh): 56 s (bands at 2 k-points) and 84 s (bands at 3 k-points) on 16 vCPUs (AMD EPYC).", "Our DFT code, r²SCAN single point, 2 runs (8 atoms): 6 s (54 k-points) and 9 s (256 k-points) on 4 vCPUs (AMD EPYC).", "Our DFT code, r²SCAN single point with band energies, 4 runs (8 atoms): from 7 s (108 k-points, bands at 3 k-points) to 15 s (108 k-points, bands at 51 k-points) on 4 vCPUs (AMD EPYC), summing to 39 s.", "Our DFT code, HSE06 single point with band energies, 2 runs (8 atoms, 5×5×5 k-mesh): 58 s (bands at 3 k-points) and 59 s (bands at 1 k-point) on 16 vCPUs (AMD EPYC).", "Our DFT code, r²SCAN DFPT permittivity and Born charges with their ground state (8 atoms, 54 k-points): 1.9 min on 4 vCPUs (AMD EPYC).", "Our DFT code, r²SCAN DFPT Γ-point phonons with their ground state (8 atoms, 54 k-points): 10 min on 4 vCPUs (AMD EPYC).", "pydefect, finite-size charge corrections, 29 runs: 2 to 3 s each on 4 vCPUs, summing to 62 s.", "Our DFT code, DD-RSH-CAM single point of a supercell, 5 runs (1 k-point): from 3.1 min (47 atoms) to 10 min (47 atoms, spin-polarised) on 4 vCPUs (Intel Xeon), summing to 29 min.", "Its runs, timed or not, include those on the perfect crystal, and the semilocal search for the defect's structures."]}}